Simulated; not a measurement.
{"formula": "Sr8P5Cl", "space_group": "I-4", "property": "orbital make-up of the electronic states", "method": {"name": "r²SCAN+rVV10, with Löwdin's projections of the states", "program": "our DFT code", "known_error": "In our tests on 61 crystals, our DFT code and VASP agreed within 0.05 eV on a centre and 1 point on a share nine times in ten, but another choice of orbitals often changes a share by 10 to 60% of itself, and typically moves a centre by 0.1 eV, or by 0.3 for an early metal's d and 0.7 for a metal's p."}, "notes": ["Our DFT code projects the states on free atoms' orbitals, made orthogonal by Löwdin's method, and our own script averages over energy, so counts and shares are approximate.", "A shell's centre is the mean energy of the middle 80% of its filled states, over all its element's atoms, and its marks are the means around their 10% and 90% points. Its count includes its share of the bonds, so a formally empty shell has one too.", "Energies are from the valence-band top, and states are counted down to −17 eV. A shell may have gaps between its marks, so its centre is a mean and needn't be a level. Weight in a distant band can pull a mark far out, and the centre too.", "The shares of the highest filled and the lowest empty state are means over any states that are degenerate with them. Those within 0.3 eV can differ, since a flatter band nearby can outweigh that state.", "The rest of the states lies in shells that aren't named, such as most elements' outer s, or in no orbital, as between the atoms. Most metals' empty p shells aren't projected on, so their neighbours' counts and shares take in part of that weight.", "The empty d shell of Sr is projected on for the shares, and not for the counts.", "The d shell of Sr is wide enough to take in part of the neighbours' states, so its weight in the filled states can be too high.", "The remaining notes are on the crystal's structure and ground state.", "The gap in r²SCAN+rVV10 is typically 20 to 30% too narrow, by our tests."], "values": {"filled_shells": {"P 3p": {"electrons_per_atom": 5.0, "centre_eV": -1.05, "lower_mark_eV": -2.0, "upper_mark_eV": -0.4}, "Cl 3p": {"electrons_per_atom": 5.7, "centre_eV": -5.54, "lower_mark_eV": -5.6, "upper_mark_eV": -5.5}}, "shares_within_0.3_eV_of_the_valence_band_top_percent": {"P 3p": 76, "Sr 4d": 20, "the rest": 3}, "shares_within_0.3_eV_of_the_conduction_band_bottom_percent": {"Sr 4d": 82, "P 3p": 3, "Cl 3p": 1, "the rest": 14}, "shares_of_the_highest_filled_state_percent": {"P 3p": 81, "Sr 4d": 15, "Cl 3p": 1, "the rest": 3}, "shares_of_the_lowest_empty_state_percent": {"Sr 4d": 72, "P 3p": 1, "the rest": 28}}, "structure": {"cell": {"a": 9.237, "c": 9.225}, "sites": [["Sr", "8g", 0.0693, 0.3103, 0.931], ["Sr", "8g", 0.0715, 0.173, 0.3075], ["P", "2a", 0, 0, 0], ["P", "8g", 0.1326, 0.2479, 0.6202], ["Cl", "2c", 0, 0.5, 0.25]], "relaxed_in": "r²SCAN+rVV10", "starting_structure": "a calculated one from the Alexandria database"}, "ground_state": {"method": "r²SCAN+rVV10", "program": "our DFT code", "energy_above_hull_meV_per_atom": 0, "magnetic_order": "none"}, "run_times": {"this_property": ["Our DFT code, r²SCAN+rVV10 single point with density of states, 2 runs (14 atoms, 4×4×4 k-mesh, 9×9×9 k-mesh for the density of states): 44 to 73 s each on 16 vCPUs.", "Of these, the runs added for the analysis of the shells (methods run: r²SCAN+rVV10) used 12 vCPU-minutes.", "Of these, the runs added for the analysis of the band edges (methods run: r²SCAN+rVV10) used 19 vCPU-minutes.", "A calculation may also rest on runs that weren't added for it."]}}